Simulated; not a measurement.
{"formula": "Mn3VSe4", "space_group": "P-43m", "property": "piezoelectric response", "method": {"name": "r²SCAN+U+rVV10 (U = 1.7 eV on Mn and 1 eV on V), from the Berry phases and stresses of strained cells, the Born charges and the vibrations at Γ, at 0 K, with those charges from Berry phases, and with the electronic permittivity in HSE06, in its magnetic order", "program": "dft", "known_error": "In our tests of r²SCAN on three crystals like wurtzite, d₃₃ was 2 to 20% from the measured one, and a soft crystal's coefficients, or those whose electrons' and atoms' parts largely cancel, can be much further off; none of those tests was on a magnet or was in r²SCAN+U+rVV10."}, "notes": ["Perturbation theory here doesn't take r²SCAN with spin, so the electronic permittivity, on which k² and g rest in part, is HSE06's. In our tests HSE06's electronic permittivity was 5% below the measured one in MnO, and 7 to 25% below PBEsol+U's in four oxides.", "The coefficients are the independent ones of one domain, in Voigt's notation, with x along a and y in the plane of a and b. e is for a held strain, and d for a free crystal. Both change sign in the inverted crystal.", "HSE06, or a U, can also open a gap in a crystal that is really a metal, and an insulator's response then doesn't apply to it.", "The remaining notes are on the crystal's structure and ground state.", "Without a U, r²SCAN+rVV10 can turn an insulating sulfide or selenide with moments into a metal, as r²SCAN did GaV₄S₈ in our tests, though most such metals had no gap in HSE06 either.", "r²SCAN+rVV10 can give a metal moments that are too large, or that the real one lacks, and can choose the wrong order.", "r²SCAN's large moments on Mn made several metals' volumes over 5% too large in our tests."], "caution": "Some of these results are doubtful; see the notes after them.", "structure": {"cell": {"a": 5.852}, "sites": [["Mn", "3c", 0, 0.5, 0.5], ["V", "1b", 0.5, 0.5, 0.5], ["Se", "4e", 0.2552, 0.2552, 0.2552]], "relaxed_in": "r²SCAN+rVV10", "starting_structure": "a calculated one from the Alexandria database"}, "values": {"largest_longitudinal_e_C_per_m2": 0.13, "largest_longitudinal_d_pC_per_N": 4.7, "largest_shear_d_pC_per_N": 10.2, "size_of_hydrostatic_d_pC_per_N": 0.8, "largest_longitudinal_g_mV_m_per_N": 64.1, "largest_thickness_coupling_k2_percent": 0.5, "largest_shear_thickness_coupling_k2_percent": 1.7, "largest_clamped_film_e31f_C_per_m2": 0.13, "largest_harvesting_figure_GPa": 0.25, "e_C_per_m2": {"e15": -0.12, "e22": 0.04, "e31": -0.02, "e33": -0.04}, "d_pC_per_N": {"d15": -9.8, "d22": 1.3, "d31": 0.0, "d33": -0.8}, "elastic_constants_GPa": {"C11": 41.5, "C12": 16.9, "C13": 20.2, "C33": 49.8, "C44": 12.6, "C14": 0.7}}, "ground_state": {"method": "r²SCAN+rVV10", "program": "dft", "energy_above_hull_meV_per_atom": 199, "magnetic_order": "ferrimagnetic"}, "notes_on_the_results": {"notes": ["Those differ slightly, which adds to the error of any difference between the runs, and can by itself fail a check.", "In r²SCAN+rVV10 the gap is under 0.3 eV, so the crystal was relaxed again in r²SCAN+U+rVV10, with a U of 1.7 eV on Mn and 1 eV on V. These results are for that crystal, and the structure that is given is the one from which it began. The new cell is 5.4% larger, with the space group R3m, and its gap on the k-mesh is 1.11 eV. Any axes, sites and symmetries in these results are that group's.", "The longitudinal e is largest in size along (x, y, z) = (0.00, −0.83, 0.56), at −0.13 C/m². Of that, −0.07 comes from the electrons with the atoms held, and −0.06 from the atoms' shifts, to which the vibration at 110 cm⁻¹ (75% Se and 19% Mn, by kinetic energy) gives −0.04.", "A plate's most nearly longitudinal thickness vibration has a coupling k² of up to 0.5%, with the plate's normal along (x, y, z) = (0.00, −0.85, 0.53). Along it, the static permittivity with the cell held is 8.2, and the stiffness against stretching is 45 GPa. A shear thickness vibration's k² is up to 1.7%, with the normal along (x, y, z) = (0.00, 1.00, 0.07). Its motion is along (x, y, z) = (0.00, −0.05, 1.00), with an e of 0.13 C/m² in size and a stiffness at zero field of 12.7 GPa. The static permittivity along that normal is 8.4.", "In a film that its substrate holds in the plane, the transverse coefficient e₃₁,f, which is the charge on its faces for a stretch in the plane, is up to 0.13 C/m² in size, with the film's normal along (x, y, z) = (0.83, 0.00, 0.56). With that normal, e₃₁,f is +0.13 C/m² for a stretch along (x, y, z) = (−0.55, 0.18, 0.81), against +0.03 for one across that. Of the +0.13, +0.23 comes from the electrons with the atoms held, and −0.10 from the atoms' shifts, to which the vibration at 218 cm⁻¹ (61% Mn and 39% Se, by kinetic energy) gives −0.22. The harvesting figure e₃₁,f²/ε is up to 0.25 GPa, with the normal along (x, y, z) = (0.00, 0.79, 0.61), where the film's relative permittivity is 8.1.", "In size, the largest longitudinal d is 4.7 pC/N, along (x, y, z) = (0.00, −0.84, 0.54). The largest voltage coefficient g of a plate with electrodes on its faces, which is d over the free crystal's permittivity, both along its normal, is 64.1 mV m/N, along (x, y, z) = (0.00, −0.83, 0.56). The largest shear coefficient of any cut is 10.2 pC/N in size, with the field along a, and the shear in a plane that contains the field. The hydrostatic coefficient, which is the polarisation that an equal pressure on all sides gives, is 0.8 pC/N in size. For a field along the polar axis, in whichever sense gives the larger result, the least of the three principal strain coefficients is 0.0 pC/N. That is no further from zero than its error of 0.8 pC/N, so its sign isn't settled.", "The crystal has no gap in r²SCAN+rVV10, and a separate run found one of 1.30 eV in HSE06. That gap is from a start with the d or f orbitals filled another way, which ends 52 meV per atom below the usual start, with no atom moved. A run from such a start needn't keep the magnetic order.", "For comparison, the crystal was relaxed again and calculated wholly in PBEsol, with a U of 3.9 eV on Mn and 2.4 eV on V, without dispersion forces. Against the new cell's, its volume there is 1.5% larger. Its gap on the k-mesh is then 0.98 eV. That gives a largest longitudinal e of 0.22 C/m² and d of 12.6 pC/N. That relaxation, and any run in PBEsol with phonons or Berry phases, count in this record's times, but not in its values."]}, "run_times": {"this_property": ["r²SCAN+U+rVV10 single point, 2 runs (8 atoms, 54 k-points, spin-polarised): 20 to 33 s each on 4 vCPUs (AMD EPYC).", "r²SCAN+U+rVV10 search for the lowest filling of the orbitals, 3 runs (8 atoms, 3×3×3 k-mesh, spin-polarised, light settings): 11 s to 2.6 min each on 4 vCPUs (AMD EPYC), summing to 3.9 min.", "r²SCAN+U+rVV10 single point, 8 runs (8 atoms, spin-polarised): from 8 s (32 k-points, light settings) to 23 s (54 k-points) on 4 vCPUs (AMD EPYC), summing to 1.9 min.", "r²SCAN+U+rVV10 relaxation, 4 runs (8 atoms, spin-polarised): from 15 s (5×5×5 k-mesh, 6 steps) to 45 s (108 k-points, 8 steps) on 16 vCPUs, summing to 1.9 min.", "r²SCAN+U+rVV10 single point with band energies, 3 runs (8 atoms, 196 k-points, spin-polarised): from 15 s (bands at 36 k-points) to 20 s (bands at 38 k-points) on 16 vCPUs (AMD EPYC), summing to 52 s.", "r²SCAN+U+rVV10 finite-difference Γ-point phonons with their ground state (8 atoms, 108 k-points, spin-polarised): 2.4 min on 16 vCPUs (AMD EPYC).", "r²SCAN+U+rVV10 single point with Berry-phase polarisation, 17 runs (8 atoms, spin-polarised): from 16 s to 85 s (both of those: 7×7×7 k-mesh) on 16 vCPUs, summing to 9.7 min.", "r²SCAN+U+rVV10 single point with Berry-phase polarisation (8 atoms, 6×6×6 k-mesh, spin-polarised): 33 s on 4 vCPUs (AMD EPYC).", "HSE06 single point (8 atoms, 50 k-points, spin-polarised): 2.4 min on 16 vCPUs (AMD EPYC).", "HSE06 DFPT permittivity and Born charges with their ground state (8 atoms, 50 k-points, further k-points of its own for the field's response, spin-polarised): 7.5 min on 32 vCPUs (AMD EPYC).", "PBEsol+U single point, 5 runs (8 atoms, spin-polarised): from 6 s (32 k-points, light settings) to 21 s (256 k-points) on 4 vCPUs (AMD EPYC), summing to 55 s.", "PBEsol+U search for the lowest filling of the orbitals, 2 runs (8 atoms, 3×3×3 k-mesh, spin-polarised, light settings): 7 to 19 s each on 4 vCPUs (AMD EPYC).", "PBEsol+U relaxation, 2 runs (8 atoms, spin-polarised): 24 s (108 k-points, 4 steps) and 25 s (54 k-points, 8 steps) on 4 vCPUs (AMD EPYC).", "PBEsol+U relaxation (8 atoms, 196 k-points, spin-polarised, 2 steps): 13 s on 16 vCPUs (AMD EPYC).", "PBEsol+U single point with band energies (8 atoms, 196 k-points, bands at 102 k-points, spin-polarised): 23 s on 16 vCPUs (AMD EPYC).", "PBEsol+U single point with band energies, 2 runs (8 atoms, 196 k-points, spin-polarised): 20 s (bands at 19 k-points) and 33 s (bands at 43 k-points) on 4 vCPUs (AMD EPYC).", "PBEsol+U DFPT Γ-point phonons, permittivity and Born charges with their ground state (8 atoms, 108 k-points, further k-points of its own for the field's response, spin-polarised): 82 s on 16 vCPUs (AMD EPYC).", "PBEsol+U single point with Berry-phase polarisation (8 atoms, 8×8×8 k-mesh, spin-polarised): 40 s on 4 vCPUs (AMD EPYC).", "PBEsol+U single point with Berry-phase polarisation, 4 runs (8 atoms, 8×8×8 k-mesh, spin-polarised): 32 to 38 s each on 16 vCPUs (AMD EPYC), summing to 2.4 min.", "Together these used 11 vCPU-hours."]}}